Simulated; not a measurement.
{"property": "capture of carriers at a defect's level", "host": "4H-SiC", "formula": "SiC", "space_group": "P6_3mc", "defect": "an interstitial W", "symbol": "W_i", "level": "(+4/+3)", "series": ["Capture at the levels of W_i in 4H-SiC", "Capture at the (+4/+3) level of W_i in 4H-SiC, alone and with a neighbouring defect", "Capture at the (+4/+3) level of interstitials in 4H-SiC", "Capture at the (+4/+3) level of interstitial W, in several hosts"], "method": "Every value is calculated by DFT, and not measured, in our plane-wave PAW DFT code. Each is under its method's name: the screened hybrid HSE06; DD-r²SCAN, which is r²SCAN with a share of 1/ε∞ = 0.151 of unscreened exact exchange; the middle-range hybrid HISS; or plain r²SCAN, whose gap is too narrow. The cell has 160 sites, on r²SCAN's lattice, with a shifted 2×2×2 k-mesh and smooth cutoffs centred on 390 eV (HSE06, DD-r²SCAN, HISS and r²SCAN). Each charge's start came from a search of many sites, shapes and spins in r²SCAN and HSE06. HSE06 relaxed those starts. To find two states that a downhill path joins, one charge's structure is then given the other charge and relaxed. Each method relaxed both states at those spins, and followed each along the line through the minima, with closed shells kept unpolarised. Lower electronic states were searched for at both minima's structures, and not at the other points. The points take a looser SCF tolerance than the default, which moved a test's energy by under 0.2 meV. Where the carrier leaves its orbital on the defect, the difference of the two curves is extended as a straight line. Levels have Kumagai and Oba's correction (Phys. Rev. B 89, 195205), and count from that method's own band edges. The ions beyond the cell are added, as a second vibration that a point charge displaces, to the relaxation energies, Huang–Rhys factors, light, barriers and cross-sections. Cross-sections follow Alkauskas, Yan and Van de Walle (Phys. Rev. B 90, 075202), on each method's anharmonic curves. All take HSE06's electron–phonon coupling with the bands within 26 meV of the edge, uncorrected for the cell's charge, and a point charge's Sommerfeld factor at HSE06's harmonic mean mass. That analysis is by our own code. There is no spin–orbit coupling, dispersion term, vibrational entropy or narrowing of the gap by vibrations.", "lab_check": {"result": "This kind missed most of the marks that were set before it was compared with measurements. Only its levels passed. The figures are HSE06's, mostly for Si, Ge and GaN, and no gate oxide or silicon nitride was checked.", "levels": "Passed in HSE06 and DD-r²SCAN, and missed in the other two. 55 of 57 were found, and missed by 0.13 eV on average (10% of the gap), and by up to 0.67. DD-r²SCAN's missed by 0.13, HISS's by 0.18 and r²SCAN's by 0.28. Differences within a host missed by 0.14 eV, which is 90% of their mean size, though those over 0.2 eV had the right sign in 93% of pairs. The only three in oxides (Ga₂O₃ and ZnO) were all about 0.4 eV too shallow (34 to 71% of their depth). HSE06's gaps of GaN and AlN are 8% too narrow, and the other hybrids' 5 to 16% too wide. Oxides' gaps may be further off.", "relaxation_energies": "Missed. 20 were too large by 0.17 eV on average (53% of the measured mean), as an offset and not a factor, and the other hybrids' were larger still. In GaN about 0.07 eV of that comes from how the measured ones are defined. Changes within a host were good to 28%, and those over 0.1 eV had the right sign in 96% of pairs. Ten phonon energies were 37% too low, largely as they leave out the ions beyond the cell.", "light": "Missed. All 16 energies were too low, by 0.45 eV on average (17%; DD-r²SCAN's missed by 12% and HISS's by 11%) and by up to 1.3 in ZnO, though changes over 0.2 eV within a host all had the right sign. Ten widths in GaN were within 11% on average, but their order was unreliable.", "cross_sections": "Missed badly. 30 of 44 got a value. The 16 that release under three times their relaxation energy were off by a median factor of 10, and by up to 10⁵. The other 14 were off by a median factor of about 6,000, and by up to 10¹⁰ or more, nearly all too low, as were all 7 at attractive centres.", "barriers": "Missed. The cross-sections' own had a value for only 11, which missed by 0.02 eV on average, or as much as their size. Of the 16 classical barriers on the curves, 8 were under 0.1 eV, and the rest were 0.12 to 2.3 eV. So a high barrier or a small cross-section here doesn't show that the real capture is slow."}, "known_error": "A random sample, of 69 levels of 25 defects, was repeated in HSE06 in a cell about twice as large, at one k-point. In gaps over 2 eV the levels moved by 0.3% of the gap on average, the relaxation energies by 1.5% of their mean and the barriers by 5% of theirs. In narrower gaps those were 1.3%, 7% and 27%, the last mostly in a few cases. Cross-sections typically moved under twofold, but at worst by over 10⁵ (in Ge). By the later, fuller set of those repeats, about one in nine distances between the minima, and one in seven Huang–Rhys factors, moved by 10% or more. Searching 26 crossings in all coordinates changed their barriers by about 20% of their mean, and lowered 5 by over 0.1 eV. In a small cell, VASP's HSE06 repeated 172 sums of the two relaxation energies to 0.3% of their mean in the wider gaps, and to 0.5% in the narrower. In one more it ended in another electronic state, and was 55% higher. A barrier that rests on an extended curve is rough. Searching 47 defects again, with three times the random moves, found a state that was over 0.1 eV lower at 5 of their 154 stable charges (3%), all in oxides.", "definitions": "Q is the mass-weighted distance along the straight line from the higher charge's minimum (x = 0) to the lower's (x = 1). A charge's relaxation energy is its energy at the other's structure above its own minimum. Its phonon energy is from the cell's curvature along Q about that minimum, and its Huang–Rhys factor counts the phonons in its relaxation. A barrier on the curves is the least classical energy at which the two states meet, with the carrier at its band's edge. Tunnelling or a crossing off the line can make a real activation energy far lower, and a repulsive centre's field adds to it. Marcus's is (released − λ)²/4λ, for the mean relaxation energy λ, where the two are within twofold. A capture is inverted if it releases more than the final charge's relaxation energy. Light's energies are vertical ones, between the level and that band's edge. They're given where they lie in the gap and both charges keep the carrier on the defect, and don't show that it glows. A width is at half height, for a Gaussian. It takes one vibration along the line for all those in the cell, and so is narrower than they would give wherever soft and stiff ones both take part. A cross-section is for direct capture by many phonons alone, into one final structure, and is the coefficient over √(3kT/m), with the density-of-states mass. It leaves out capture through excited or hydrogen-like states, other vibrations, Auger capture and light, so a real one can be far larger. The carrier is taken to be in its band, though many oxides trap holes by themselves. A host's atom between the sites, with an empty site beside it, has sometimes just swung aside by about 1 Å, with its bonds whole. A small v is a vacancy.", "notes_with_values_in_HSE06_unless_they_name_another_method": ["Some of these results are doubtful; see the notes after them."], "band_gap_eV": {"HSE06": 3.14, "DD-r²SCAN": 3.5, "HISS": 3.68, "r²SCAN": 2.61}, "level_above_valence_band_eV": {"HSE06": 0.16, "DD-r²SCAN": 0.2, "HISS": 0.36, "r²SCAN": -0.23}, "distance_between_the_minima_u½Å": {"HSE06": 2.42, "DD-r²SCAN": 2.45, "HISS": 2.51, "r²SCAN": 2.33}, "longest_move_of_an_atom_Å": {"HSE06": 0.15, "DD-r²SCAN": 0.16, "HISS": 0.16, "r²SCAN": 0.15}, "part_of_each_relaxation_energy_from_ions_beyond_the_cell_eV": 0.09, "states": [{"charge": 4, "net_spin_μB": 0, "structure_in_HSE06": "One W lies between the sites, with 6 C at 1.85 to 2.67 Å and 5 Si at 2.25 to 2.49 Å. Of the host's other atoms, these have drawn apart: Si–C from 1.90 to 2.71 Å.", "relaxation_energy_eV": {"HSE06": 0.51, "DD-r²SCAN": 0.51, "HISS": 0.57, "r²SCAN": 0.44}, "phonon_energy_meV": {"HSE06": 26, "DD-r²SCAN": 26, "HISS": 27, "r²SCAN": 25}, "Huang_Rhys_factor": {"HSE06": 17.0, "DD-r²SCAN": 17.0, "HISS": 19.0, "r²SCAN": 15.0}}, {"charge": 3, "net_spin_μB": 1, "structure_in_HSE06": "One W lies between the sites, with 6 C at 1.98 to 2.49 Å and 5 Si at 2.24 to 2.51 Å. Of the host's other atoms, these have drawn apart: Si–C from 1.90 to 2.59 Å.", "relaxation_energy_eV": {"HSE06": 0.59, "DD-r²SCAN": 0.6, "HISS": 0.66, "r²SCAN": 0.54}, "phonon_energy_meV": {"HSE06": 27, "DD-r²SCAN": 26, "HISS": 27, "r²SCAN": 26}, "Huang_Rhys_factor": {"HSE06": 20.0, "DD-r²SCAN": 20.0, "HISS": 22.0, "r²SCAN": 18.0}}], "electron_capture": {"reaction": "W_i(+4) + e⁻ → W_i(+3)", "centre": "attractive", "energy_released_eV": {"HSE06": 2.98, "DD-r²SCAN": 3.3, "HISS": 3.32, "r²SCAN": 2.84}, "barrier_rests_on_an_extended_curve_in": "HSE06, DD-r²SCAN, HISS and r²SCAN", "barrier_on_the_curves_eV": {"HSE06": "over 2.5", "DD-r²SCAN": "over 2.5", "HISS": "over 2.5", "r²SCAN": "over 2.5"}, "Marcus's_barrier_eV": {"HSE06": "over 2.5", "DD-r²SCAN": "over 2.5", "HISS": "over 2.5", "r²SCAN": "over 2.5"}, "emitted_light_eV": {"HSE06": 2.39, "DD-r²SCAN": 2.7, "HISS": 2.66, "r²SCAN": 2.31}, "its_width_at_0_K_eV": {"HSE06": 0.37, "DD-r²SCAN": 0.38, "HISS": 0.39, "r²SCAN": 0.36}, "doubts_on_the_cross_section": "In HSE06 the capture releases over three times its relaxation energy, where one vibration gives far too little, and other routes usually take over. An attractive centre often captures much faster through its hydrogen-like states.", "direct_multiphonon_cross_section_at_300_K_cm²": {"HSE06": "under 1e-24", "DD-r²SCAN": "under 1e-24", "HISS": "under 1e-24", "r²SCAN": "under 1e-24"}, "in_HSE06": {"coupling_eV_per_u½Å": 0.019, "coupling_taken_at": "W_i(+3)", "Sommerfeld_factor_at_300_K": 38.0}}, "hole_capture": {"reaction": "W_i(+3) + h⁺ → W_i(+4)", "centre": "repulsive", "energy_released_eV": {"HSE06": 0.16, "DD-r²SCAN": 0.2, "HISS": 0.36, "r²SCAN": -0.23}, "barrier_on_the_curves_eV": {"HSE06": 0.07, "DD-r²SCAN": 0.05, "HISS": 0.02}, "Marcus's_barrier_eV": {"HSE06": 0.07, "DD-r²SCAN": 0.06, "HISS": 0.03, "r²SCAN": 0.27}, "absorbed_light_that_frees_the_carrier_eV": {"HSE06": 0.75, "DD-r²SCAN": 0.81, "HISS": 1.02, "r²SCAN": 0.3}, "doubts_on_the_cross_section": "A point charge overstates the repulsion of so heavy or weakly screened a carrier.", "direct_multiphonon_cross_section_at_300_K_cm²": {"HSE06": 8.4e-24, "DD-r²SCAN": 1.6e-23, "HISS": 6.5e-23, "r²SCAN": "under 1e-24"}, "its_range_among_the_hybrids_in_decades": 0.9, "in_HSE06": {"coupling_eV_per_u½Å": 0.0049, "coupling_taken_at": "W_i(+4)", "Sommerfeld_factor_at_300_K": 2.9e-07, "coefficient_at_300_K_cm³_per_s": 7.6e-17, "cross_section_cm²": {"150 K": "under 1e-24", "450 K": 1.1e-22}, "its_activation_energy_near_300_K_eV": 0.18}}, "agreement_between_methods": {"the_level_lies": {"in the gap's lower half": "HSE06, DD-r²SCAN and HISS", "outside the gap": "r²SCAN"}, "the_lower_barrier_on_the_curves_is": {"the hole's": "HSE06, DD-r²SCAN, HISS and r²SCAN"}, "the_electron's_capture_is": {"inverted": "HSE06, DD-r²SCAN, HISS and r²SCAN"}, "the_hole's_capture_is": {"not inverted": "HSE06, DD-r²SCAN, HISS and r²SCAN"}, "range_of_λ_among_the_hybrids_as_percent_of_its_mean": 11}, "atoms_in_HSE06": {"orbital_that_takes_the_carrier": "By Löwdin's projections at x = 0.5 and one k-point, which can make like atoms differ, it has 42% on W1 (mostly d), 14% on C1 (mostly p), 6% on C3 (mostly p) and 6% on C2 (mostly p), and 3% on the half of the atoms that is furthest from the defect.", "bonds_and_near_distances_that_change_most_Å_from_+4_to_+3": ["W1–C6 2.665 → 2.486", "C1–W1 1.852 → 1.977", "C1–Si5 2.073 → 1.966", "Si3–W1 2.439 → 2.332", "Si2–W1 2.438 → 2.332", "C1–Si4 2.070 → 1.970"], "columns": "atom | place at x = 0, in Å from the defect's middle | move to x = 1, in Å | moments at x = 0 and 1, in μB | Bader charges likewise", "nearest_atoms": ["W1 | 0.00 0.00 0.00 | 0.12 0.07 -0.07 | 0.00 0.41 | 1.14 0.83", "C1 | -1.28 -0.74 1.11 | 0.03 0.01 -0.01 | 0.00 0.09 | -1.97 -2.26", "C2 | 0.34 1.94 0.91 | 0.01 0.03 0.04 | 0.00 0.05 | -2.64 -2.65", "C3 | 1.85 -0.68 0.91 | 0.03 -0.01 0.04 | 0.00 0.05 | -2.64 -2.66", "Si1 | -1.38 -0.80 -1.59 | -0.01 0.00 0.11 | 0.00 0.00 | 2.68 2.67", "C4 | 0.34 -1.58 -1.61 | -0.02 -0.03 -0.02 | 0.00 0.02 | -2.67 -2.68", "C5 | -1.20 1.09 -1.61 | -0.04 0.00 -0.02 | 0.00 0.02 | -2.67 -2.68", "Si2 | 2.04 -0.76 -1.10 | -0.01 -0.04 0.02 | 0.00 0.03 | 2.79 2.76", "Si3 | 0.36 2.15 -1.10 | -0.04 0.01 0.02 | 0.00 0.03 | 2.79 2.75", "Si4 | -1.33 1.25 1.69 | 0.00 -0.09 -0.04 | 0.00 0.03 | 2.78 2.81", "Si5 | 0.42 -1.77 1.70 | -0.08 0.04 -0.03 | 0.00 0.03 | 2.78 2.81", "C6 | 1.84 1.06 -1.60 | -0.02 -0.01 0.01 | 0.00 0.01 | -2.76 -2.72"]}, "curves_in_HSE06": {"columns": "x | Q in u½Å | the cell's energy in eV above its own minimum, of W_i(+4) | of W_i(+3). Brackets mark a point that the curve leaves out, as one charge's electrons are changing their state there or before it, and a dash one that wasn't obtained.", "points": ["-2.04 | -4.94 | 2.628 | –", "-1.56 | -3.76 | 1.426 | –", "-1.07 | -2.58 | 0.626 | –", "-0.56 | -1.34 | 0.158 | (0.916)", "0.00 | 0.00 | 0.000 | 0.504", "0.25 | 0.60 | 0.028 | 0.282", "0.50 | 1.21 | 0.111 | 0.124", "0.75 | 1.81 | 0.242 | 0.031", "1.00 | 2.42 | 0.419 | 0.000", "1.53 | 3.70 | 0.930 | 0.140", "2.10 | 5.07 | 1.680 | 0.609", "2.65 | 6.40 | 2.645 | 1.423", "3.19 | 7.71 | (3.896) | 2.635"]}, "host_crystal": {"primitive_cell_Å": ["3.0779 0.0000 0.0000", "-1.5390 2.6655 0.0000", "0.0000 0.0000 10.0772"], "supercell_matrix": [[0, 4, 0], [2, -1, -1], [-5, -2, 0]], "nearest_image_Å": 12.3, "means_over_directions_in_r²SCAN": {"optical_permittivity": 6.64, "static_permittivity": 10.0, "mean_longitudinal_optical_phonon_meV": 121}, "masses_of_one_band_and_valley_in_HSE06": {"electron": {"density_of_states": 0.35, "harmonic_mean": 0.34}, "hole": {"density_of_states": 1.6, "harmonic_mean": 0.68}}}, "notes_on_the_results": {"notes_with_values_in_HSE06_unless_they_name_another_method": ["In HSE06, DD-r²SCAN, HISS and r²SCAN the charge correction of W_i(+4) is large or fits poorly, so the level is less sure.", "In r²SCAN the level lies outside the gap, so one of the two charges would give up its carrier to a band."]}, "run_times": ["HSE06 relaxation and search for lower electronic states in our DFT code, 3 runs (161 atoms): 22 to 42 s each on one H100.", "HSE06 in our DFT code: both charges' relaxations, the points of both curves, and the searches for lower electronic states (161 atoms): 171 s on one H100.", "HSE06 relaxation of the perfect supercell, and band edges in the primitive cell, in our DFT code (160 atoms): 12 s on one H200.", "HSE06 electron–phonon couplings with the band edges in our DFT code (161 atoms): 102 s on one H100.", "DD-r²SCAN in our DFT code: both charges' relaxations, the points of both curves, and the searches for lower electronic states (161 atoms): 252 s on one H100.", "DD-r²SCAN relaxation of the perfect supercell, and band edges in the primitive cell, in our DFT code (160 atoms): 15 s on one H100.", "HISS in our DFT code: both charges' relaxations, the points of both curves, and the searches for lower electronic states (161 atoms): 246 s on one H100.", "HISS relaxation of the perfect supercell, and band edges in the primitive cell, in our DFT code (160 atoms): 33 s on one H200.", "r²SCAN in our DFT code: both charges' relaxations, the points of both curves, and the searches for lower electronic states (161 atoms): 1,161 s on 32 vCPUs (AMD EPYC 9755).", "r²SCAN relaxation of the perfect supercell, and band edges in the primitive cell, in our DFT code (160 atoms): 17 s on 32 vCPUs (AMD EPYC)."]}